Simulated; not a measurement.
{"formula": "AgCdPuO5", "space_group": "C2/c", "property": "orbital make-up of the electronic states", "method": {"name": "r²SCAN+U (U = 1 eV on Pu), with Löwdin's projections of the states", "program": "dft", "known_error": "We haven't tested it with a U on an f shell, and without a U another choice of orbitals often changes a share by 10 to 60% of itself, and typically moves a centre by 0.1 eV, or by 0.3 for an early metal's d and 0.7 for a metal's p."}, "notes": ["The DFT code projects the states on free atoms' orbitals, made orthogonal by Löwdin's method, and our own script averages over energy, so counts and shares are approximate.", "A shell's centre is the mean energy of the middle 80% of its filled states, over all its element's atoms, and its marks are the means around their 10% and 90% points. Its count includes its share of the bonds, so a formally empty shell has one too.", "What a shell has below the lowest energy that is counted, as in the 2s bands of N, O and F, is left out, so its count can be short.", "In our tests against measurement (in arXiv:1505.05245 and arXiv:2007.11150), r²SCAN put the d states of Zn and Cd 1.6 to 3.2 eV too high.", "Energies are from the valence-band top, and states are counted down to −12 eV, or −17 for Cd 4d. A shell may have gaps between its marks, so its centre is a mean and needn't be a level. Weight in a distant band can pull a mark far out, and the centre too.", "The U lowers the filled states of the shell that it acts on and raises the empty ones, so these figures depend on its size.", "In reality the 5f states of Pu are much changed by spin–orbit coupling and by correlation, which are left out, so their figures are only a rough guide.", "The shares of the highest filled and the lowest empty state are means over any states that are degenerate with them. Those within 0.3 eV can differ, since a flatter band nearby can outweigh that state.", "The rest of the states lies in shells that aren't named, such as most elements' outer s, or in no orbital, as between the atoms. Most metals' empty p shells aren't projected on, so their neighbours' counts and shares take in part of that weight.", "The d shell of Pu is wide enough to take in part of the neighbours' states, so its weight in the filled states can be too high.", "The remaining notes are on the crystal's structure and ground state.", "With spin–orbit coupling a gap in r²SCAN+U is usually too narrow, so it needn't be nearer the real one than the gap without.", "r²SCAN+U can choose the wrong magnetic order, or give one to a crystal that really has none."], "caution": "The crystal's structure or ground state is in some doubt; see the notes after the results.", "values": {"filled_shells": {"Ag 4d": {"electrons_per_atom": 9.7, "centre_eV": -2.03, "lower_mark_eV": -3.9, "upper_mark_eV": -0.6}, "Cd 4d": {"electrons_per_atom": 9.9, "centre_eV": -7.2, "lower_mark_eV": -7.4, "upper_mark_eV": -6.0}, "Pu 6d": {"electrons_per_atom": 1.7, "centre_eV": -4.28, "lower_mark_eV": -5.3, "upper_mark_eV": -2.4}, "Pu 5f": {"electrons_per_atom": 4.8, "centre_eV": -2.55, "lower_mark_eV": -4.1, "upper_mark_eV": -1.0}, "O 2p": {"electrons_per_atom": 4.6, "centre_eV": -3.0, "lower_mark_eV": -4.9, "upper_mark_eV": -1.0}}, "shares_within_0.3_eV_of_the_valence_band_top_percent": {"O 2p": 43, "Ag 4d": 41, "Pu 5f": 7, "Pu 6d": 2, "Cd 4d": 1, "the rest": 6}, "shares_within_0.3_eV_of_the_conduction_band_bottom_percent": {"Pu 5f": 79, "O 2p": 14, "Ag 4d": 1, "the rest": 5}, "shares_of_the_highest_filled_state_percent": {"O 2p": 48, "Ag 4d": 42, "Pu 5f": 1, "Pu 6d": 1, "Cd 4d": 1, "the rest": 7}, "shares_of_the_lowest_empty_state_percent": {"Pu 5f": 89, "O 2p": 6, "the rest": 4}}, "structure": {"cell": {"a": 7.28, "b": 10.566, "c": 7.108, "beta": 109.25}, "sites": [["Ag", "4e", 0, 0.5108, 0.25], ["Cd", "4e", 0, 0.0135, 0.25], ["Pu", "4c", 0.25, 0.25, 0], ["O", "4e", 0, 0.7937, 0.25], ["O", "8f", 0.0962, 0.3202, 0.121], ["O", "8f", 0.1977, 0.0615, 0.0928]], "relaxed_in": "r²SCAN+U (U = 1 eV on Pu)", "starting_structure": "a calculated one from the Alexandria database"}, "ground_state": {"method": "r²SCAN+U", "program": "dft", "energy_above_hull_meV_per_atom": 186, "magnetic_order": "antiferromagnetic"}, "notes_on_the_results": {"notes": ["The remaining notes are on the crystal's structure and ground state.", "The ground state's moments on plutonium are the spins alone, without the orbital moments that spin–orbit coupling brings. The real moments on plutonium, and their order, may be quite different, or they may vanish.", "The electrons with a U may settle in several states, and this is the lowest that a search found in this cell.", "The ground state's band edges weren't searched for again with spin–orbit coupling, so its gap with that may be too wide."]}, "run_times": {"this_property": ["r²SCAN+U single point with density of states (32 atoms, 75 k-points, 432-point k-mesh for the density of states, spin-polarised): 2.8 min on 16 vCPUs (AMD EPYC)."]}}